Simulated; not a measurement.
{"material": "amorphous SiO₂/largely crystalline HfO₂ with an oxide layer of 50% Ba and 50% Th", "family": "dipole layers between amorphous silica and largely crystalline hafnia", "design": {"dopant": "Ba", "codopant": "Th", "share": 50}, "added_cations_1e14_per_cm2": {"Ba": 3.63, "Th": 3.63}, "method": "Learned potentials made this structure. NEP89 quenched the two films, and PET-MAD relaxed them, and then, with every mass set to 25 u, melted the middle of the stack at 5000 K, held it at 3200 K for 4.5 ps, cooled it to 1400 K in 9 ps and then to 100 K, and relaxed it. r²SCAN at 500 eV (PAW, Γ point, dipole correction) then relaxed it for up to 12 steps, towards 0.12 eV/Å. Atoms tagged 0 stayed where the potentials put them, and those tagged 2 moved as one body. The undoped stacks' and crystalline oxides' values were calculated beforehand in the DFT code, with the same PAW files. A threshold shift is the vacuum step of a blank, which is the same stack with a layer of HfO₂, less this stack's.", "check_against_measurements": "This method missed its check: for six elements, differences between mean shifts were 0.32 V off, where 0.25 was allowed and predicting no change gives 0.44. That supports a large change's direction, and not its size. The other quantities are unchecked. No measured shift was compared for Ba. No measured shift was compared for Th.", "limits": "There is no silicon channel, gate metal or fixed charge, and the layer was put at the interface by hand. The potentials have no explicit long-range electrostatics. PET-MAD's energies favour large dipoles more than r²SCAN's do, so it probably exaggerates differences between layers. The slab's free faces can set its gap. The melt's height is fixed by an assumed volume for each oxide, which the added thickness mostly repeats.", "note": "This is one small glass. Its step scatters from glass to glass by 0.6 to 1.2 V, depending on the layer, so only the mean of many is a prediction. A state's shares are as the DFT code divides it among the atoms, and another division would give other shares.", "zero_of_the_shifts": "The blank only adds HfO₂ to HfO₂, which should shift nothing, yet its vacuum step lies 0.26 ± 0.05 V from that of the stack with no layer, for an unknown cause. So the zero of these shifts is unsure by about that much, and those from the blank were mostly more negative than the measured ones.", "threshold_shift_of_all_cells_V": {"mean": -1.018, "standard_error": 0.074, "cells": 128, "mean_from_the_stack_with_no_layer": -0.753}, "r2SCAN": {"vacuum_step_hafnia_less_silica_eV": -0.111, "slab_gap_eV": 3.795, "highest_filled_state_shares": {"Si": 0.0, "O": 0.93, "Hf": 0.05, "Th": 0.02, "Ba": 0.0}, "lowest_empty_state_shares": {"Si": 0.0, "O": 0.41, "Hf": 0.58, "Th": 0.0, "Ba": 0.0}, "threshold_shift_V": -0.286, "largest_force_left_eV_per_angstrom": 0.072, "dopants": {"Ba": {"effective_coordination_number": 7.04, "oxygen_bond_angstrom": 2.779, "share_of_its_oxygens_on_Si": 0.37, "share_of_its_oxygens_on_Hf": 0.63}, "Th": {"effective_coordination_number": 5.52, "oxygen_bond_angstrom": 2.334, "share_of_its_oxygens_on_Si": 0.55, "share_of_its_oxygens_on_Hf": 0.45}}, "Si_O_Si_bridges": 42, "oxygens_on_one_Si": 12, "O_O_bonds": 0}, "structure_from_the_learned_potentials": {"cell_angstrom": [10.5, 10.5, 31.0], "elements": "Si O O Si Si Si Si O O Si Si O Si O O O O O O Si O O Si O O O O Si O Si O Si O O O O O O Si O O O Si O Si O Si Si O Si O Si Si O O Si O O O O O O O Si O Si O O O O O O O O O O Hf O O O O O O Hf Hf O Hf Hf Hf Hf O Hf O O Hf Hf Hf O O O O O O Hf Hf O O O O O O O Hf O O Hf O O O O O Hf O Hf O O O O O O O Hf O Hf O Hf Hf O O O Hf O Hf Hf Th O O Th Ba O O O O O O O Th Ba Th O O O Ba Ba", "tags": "11100111110010101000110110011010100010101011100001110010100110110111010111121121121111111211121121112122112111212211122121112212122112112111221111111111111111111111", "positions_angstrom": [[10.078, 9.266, 13.664], [5.084, 5.066, 10.522], [4.348, 7.464, 11.08], [3.596, 3.694, 6.8], [5.059, 10.08, 8.62], [7.666, 2.136, 12.392], [2.47, 3.877, 12.32], [2.175, 0.6, 10.87], [0.58, 8.863, 14.858], [2.71, 7.392, 11.246], [6.963, 6.134, 8.387], [6.933, 4.547, 8.678], [1.008, 9.958, 10.926], [4.485, 0.013, 5.41], [7.387, 0.584, 12.196], [4.47, 0.942, 7.924], [7.312, 5.232, 15.403], [0.477, 1.61, 8.067], [4.698, 9.013, 7.472], [1.615, 8.083, 7.259], [3.349, 6.295, 16.074], [10.276, 5.795, 9.567], [4.222, 6.594, 6.753], [1.01, 4.534, 11.773], [7.936, 3.194, 11.111], [10.227, 4.294, 7.409], [6.672, 10.283, 8.786], [3.672, 0.155, 11.334], [4.236, 2.446, 14.493], [5.058, 1.201, 6.407], [9.091, 10.447, 14.256], [3.952, 9.093, 6.008], [10.279, 10.405, 9.95], [4.401, 7.62, 5.472], [2.312, 8.982, 6.05], [0.42, 6.954, 7.186], [2.256, 7.248, 12.785], [8.428, 6.353, 7.685], [4.432, 3.721, 9.924], [5.656, 6.439, 7.495], [1.794, 8.573, 10.558], [4.059, 3.789, 8.348], [2.629, 2.192, 14.679], [3.238, 3.373, 10.963], [7.163, 3.196, 9.615], [4.502, 2.638, 5.956], [7.608, 0.792, 7.888], [0.862, 3.185, 7.884], [8.03, 2.126, 8.759], [5.656, 6.5, 10.982], [0.436, 9.851, 12.432], [1.106, 5.077, 10.215], [9.959, 5.845, 7.925], [2.048, 3.235, 6.784], [5.124, 7.752, 14.349], [10.395, 0.1, 8.321], [6.743, 6.931, 9.805], [1.39, 3.783, 9.311], [3.802, 5.15, 6.152], [4.442, 9.979, 10.083], [3.577, 9.594, 12.522], [8.996, 0.065, 7.458], [10.296, 1.757, 15.766], [5.196, 1.632, 13.431], [0.916, 9.347, 8.06], [8.917, 1.445, 14.905], [5.672, 2.652, 9.953], [6.442, 6.432, 12.407], [6.688, 1.162, 6.572], [2.329, 6.106, 10.296], [2.917, 7.122, 7.668], [8.838, 2.43, 13.544], [3.972, 10.324, 21.527], [1.512, 3.584, 20.853], [9.071, 9.942, 20.853], [6.743, 0.28, 25.59], [6.953, 4.942, 17.355], [6.75, 10.086, 18.953], [8.673, 6.056, 23.95], [10.327, 5.916, 20.486], [5.026, 9.158, 17.029], [9.937, 4.016, 23.209], [6.542, 3.18, 18.284], [5.897, 10.039, 20.779], [0.191, 3.65, 16.499], [10.282, 9.52, 18.26], [2.421, 1.857, 19.875], [5.285, 6.642, 20.835], [0.154, 2.384, 22.238], [5.271, 5.856, 24.46], [9.096, 7.578, 21.84], [5.572, 2.306, 22.702], [4.016, 5.753, 18.659], [3.584, 9.448, 24.418], [6.899, 8.521, 17.52], [10.321, 5.997, 22.599], [7.61, 7.634, 23.244], [3.895, 2.502, 21.359], [4.744, 8.353, 19.702], [5.132, 4.273, 16.446], [6.655, 4.858, 25.434], [1.271, 4.786, 17.872], [0.375, 7.557, 23.714], [5.503, 9.899, 24.4], [2.734, 8.884, 20.41], [6.51, 8.357, 21.582], [7.417, 2.723, 23.501], [6.154, 6.146, 22.667], [6.437, 5.339, 19.776], [3.46, 7.641, 21.958], [1.995, 2.519, 23.335], [8.446, 7.514, 18.486], [2.747, 0.591, 23.163], [6.069, 7.927, 24.57], [7.613, 8.77, 15.734], [9.645, 8.35, 19.876], [4.187, 4.981, 21.034], [6.388, 0.312, 22.783], [4.629, 4.143, 23.437], [7.733, 1.548, 15.946], [3.517, 6.588, 24.962], [2.925, 4.138, 22.384], [0.892, 2.147, 18.511], [3.88, 7.627, 17.677], [8.552, 9.314, 23.861], [9.896, 0.848, 23.305], [1.447, 0.89, 21.41], [8.908, 2.443, 25.54], [9.184, 4.182, 17.861], [1.844, 5.682, 22.928], [4.464, 1.334, 23.987], [5.317, 3.6, 19.834], [2.429, 8.777, 16.613], [8.185, 0.972, 24.421], [2.711, 0.078, 18.991], [10.171, 9.373, 22.622], [8.309, 4.099, 24.635], [9.534, 2.917, 20.659], [0.859, 8.573, 21.035], [6.236, 1.97, 20.755], [2.467, 7.715, 23.718], [1.462, 9.646, 23.466], [3.307, 4.604, 17.308], [0.027, 4.252, 19.526], [2.997, 8.656, 14.376], [6.33, 2.778, 13.159], [6.001, 6.746, 17.367], [1.272, 0.1, 17.11], [5.354, 1.284, 16.8], [2.466, 0.637, 15.09], [5.559, 0.291, 14.256], [3.483, 4.796, 13.163], [1.932, 2.669, 13.298], [4.462, 1.374, 12.03], [2.264, 7.749, 18.9], [9.022, 8.114, 13.235], [5.21, 5.49, 14.438], [9.063, 5.36, 13.114], [6.923, 9.071, 13.668], [3.757, 2.942, 18.653], [10.402, 4.991, 15.227], [2.226, 3.118, 15.976], [0.095, 7.112, 16.745], [8.529, 1.427, 18.873]]}, "structure_after_r2SCAN": {"cell_angstrom": [10.5, 10.5, 31.0], "elements": "Si O O Si Si Si Si O O Si Si O Si O O O O O O Si O O Si O O O O Si O Si O Si O O O O O O Si O O O Si O Si O Si Si O Si O Si Si O O Si O O O O O O O Si O Si O O O O O O O O O O Hf O O O O O O Hf Hf O Hf Hf Hf Hf O Hf O O Hf Hf Hf O O O O O O Hf Hf O O O O O O O Hf O O Hf O O O O O Hf O Hf O O O O O O O Hf O Hf O Hf Hf O O O Hf O Hf Hf Th O O Th Ba O O O O O O O Th Ba Th O O O Ba Ba", "tags": "11100111110010101000110110011010100010101011100001110010100110110111010111121121121111111211121121112122112111212211122121112212122112112111221111111111111111111111", "positions_angstrom": [[9.97, 9.338, 13.572], [5.073, 5.068, 10.502], [4.316, 7.472, 11.03], [3.596, 3.694, 6.8], [5.059, 10.08, 8.62], [7.583, 2.193, 12.304], [2.43, 3.876, 12.291], [2.154, 0.612, 10.804], [0.427, 9.001, 14.815], [2.676, 7.408, 11.224], [6.963, 6.134, 8.387], [6.933, 4.547, 8.678], [0.989, 9.978, 10.897], [4.485, 0.013, 5.41], [7.288, 0.659, 12.042], [4.47, 0.942, 7.924], [7.216, 5.334, 15.401], [0.477, 1.61, 8.067], [4.698, 9.013, 7.472], [1.615, 8.083, 7.259], [3.186, 6.349, 15.932], [10.257, 5.794, 9.563], [4.222, 6.594, 6.753], [0.977, 4.544, 11.748], [7.915, 3.274, 11.066], [10.227, 4.294, 7.409], [6.672, 10.283, 8.786], [3.639, 0.171, 11.302], [4.161, 2.472, 14.423], [5.058, 1.201, 6.407], [8.923, 10.493, 14.103], [3.952, 9.093, 6.008], [10.244, 10.403, 9.936], [4.401, 7.62, 5.472], [2.312, 8.982, 6.05], [0.42, 6.954, 7.186], [2.202, 7.282, 12.754], [8.428, 6.353, 7.685], [4.423, 3.717, 9.923], [5.656, 6.439, 7.495], [1.761, 8.587, 10.53], [4.059, 3.789, 8.348], [2.552, 2.211, 14.612], [3.214, 3.388, 10.938], [7.149, 3.203, 9.59], [4.502, 2.638, 5.956], [7.608, 0.792, 7.888], [0.862, 3.185, 7.884], [8.03, 2.126, 8.759], [5.622, 6.505, 10.953], [0.413, 9.917, 12.399], [1.095, 5.083, 10.202], [9.959, 5.845, 7.925], [2.048, 3.235, 6.784], [5.045, 7.808, 14.208], [10.395, 0.1, 8.321], [6.724, 6.946, 9.79], [1.39, 3.783, 9.311], [3.802, 5.15, 6.152], [4.428, 9.976, 10.07], [3.568, 9.62, 12.49], [8.996, 0.065, 7.458], [10.199, 1.762, 15.581], [5.14, 1.693, 13.358], [0.916, 9.347, 8.06], [8.784, 1.474, 14.791], [5.665, 2.649, 9.93], [6.415, 6.452, 12.365], [6.688, 1.162, 6.572], [2.302, 6.127, 10.266], [2.917, 7.122, 7.668], [8.735, 2.479, 13.459], [3.667, 10.327, 21.354], [1.234, 3.603, 20.653], [8.734, 9.905, 20.638], [6.42, 0.279, 25.39], [6.816, 5.033, 17.366], [6.459, 10.08, 18.735], [8.35, 6.055, 23.75], [10.024, 5.956, 20.283], [4.767, 9.167, 16.746], [9.614, 4.015, 23.008], [6.376, 3.217, 18.189], [5.601, 10.046, 20.577], [0.025, 3.66, 16.346], [9.958, 9.471, 18.076], [2.146, 1.889, 19.673], [4.957, 6.656, 20.636], [-0.152, 2.388, 22.046], [4.948, 5.855, 24.259], [8.771, 7.57, 21.651], [5.242, 2.302, 22.511], [3.76, 5.816, 18.551], [3.261, 9.447, 24.218], [6.649, 8.537, 17.29], [9.996, 5.996, 22.413], [7.287, 7.633, 23.043], [3.591, 2.497, 21.173], [4.439, 8.411, 19.517], [4.975, 4.332, 16.386], [6.333, 4.857, 25.233], [1.062, 4.818, 17.711], [0.053, 7.556, 23.514], [5.18, 9.898, 24.199], [2.397, 8.911, 20.245], [6.198, 8.355, 21.377], [7.094, 2.722, 23.3], [5.822, 6.148, 22.461], [6.176, 5.385, 19.584], [3.146, 7.644, 21.761], [1.672, 2.518, 23.134], [8.139, 7.404, 18.271], [2.425, 0.59, 22.962], [5.746, 7.926, 24.37], [7.475, 8.766, 15.558], [9.331, 8.289, 19.682], [3.916, 4.963, 20.856], [6.066, 0.311, 22.582], [4.306, 4.142, 23.236], [7.636, 1.588, 15.867], [3.194, 6.587, 24.761], [2.613, 4.148, 22.186], [0.634, 2.175, 18.301], [3.637, 7.676, 17.58], [8.229, 9.313, 23.661], [9.573, 0.847, 23.105], [1.143, 0.907, 21.195], [8.585, 2.442, 25.339], [8.973, 4.25, 17.674], [1.521, 5.681, 22.727], [4.141, 1.333, 23.786], [5.068, 3.601, 19.664], [2.181, 8.756, 16.523], [7.863, 0.971, 24.22], [2.442, 0.099, 18.82], [9.842, 9.373, 22.422], [7.987, 4.098, 24.434], [9.265, 2.948, 20.449], [0.522, 8.582, 20.843], [5.928, 1.925, 20.56], [2.144, 7.714, 23.517], [1.139, 9.645, 23.266], [3.11, 4.672, 17.152], [-0.226, 4.297, 19.333], [2.938, 8.682, 14.371], [6.253, 2.852, 13.064], [5.72, 6.797, 17.196], [0.994, 0.058, 16.948], [5.176, 1.31, 16.699], [2.421, 0.673, 15.097], [5.552, 0.364, 14.172], [3.417, 4.795, 13.144], [1.881, 2.618, 13.198], [4.417, 1.413, 11.958], [1.971, 7.751, 18.77], [8.966, 8.16, 13.104], [5.157, 5.55, 14.438], [8.975, 5.392, 12.933], [6.803, 9.097, 13.469], [3.523, 2.97, 18.479], [10.264, 4.976, 15.045], [2.084, 3.194, 15.831], [-0.25, 7.113, 16.502], [8.3, 1.395, 18.71]]}, "run_times": ["melt and quench of 2 cells with the learned potential PET-MAD, 64 runs (164 atoms): 2,105 to 6,146 s each on 4 vCPUs (AMD EPYC, Intel Xeon).", "r²SCAN relaxation, 128 runs (164 atoms): 163 to 2,644 s each on 16 vCPUs (AMD EPYC, Intel Xeon).", "HSE06 single point, 4 runs (164 atoms): 470 to 730 s each on 16 vCPUs (AMD EPYC, Intel Xeon)."]}